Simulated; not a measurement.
{"formula": "MgHg2Te3", "space_group": "Cmc2_1", "property": "quasiparticle band gap", "method": {"name": "G₀W₀ from r²SCAN, without phonons or spin–orbit coupling, but for the values that name the coupling", "program": "dft", "known_error": "In our tests on 16 semiconductors with heavy atoms, none an oxide, G₀W₀ from r²SCAN missed the measured band gap by 0.2 eV on average without spin–orbit coupling, and by 0.13 with it."}, "notes": ["For the gap with spin–orbit coupling, each band edge is moved as the coupling moves it in r²SCAN.", "The DFT code gives the quasiparticle levels, and our own scripts extrapolate them in plane waves and k-points and interpolate them onto a denser mesh of k-points."], "values": {"band_gap_eV": 1.28, "gap_type": "direct", "valence_top_at": "Γ", "conduction_bottom_at": "Γ", "least_direct_gap_eV": 1.28, "numerical_error_eV": 0.07, "quasiparticle_weight_at_valence_top": 0.74, "quasiparticle_weight_at_conduction_bottom": 0.77, "gap_between_the_same_states_in_r²SCAN_eV": 0.78, "gap_between_the_same_states_with_bare_exchange_eV": 5.7, "band_gap_with_spin_orbit_eV": 1.04, "least_direct_gap_with_spin_orbit_eV": 1.04}, "structure": {"cell": {"a": 13.738, "b": 7.936, "c": 7.547}, "sites": [["Mg", "4a", 0, 0.1654, 0], ["Hg", "8b", 0.167, 0.3314, 0.4991], ["Te", "4a", 0, 0.1616, 0.3684], ["Te", "8b", 0.1642, 0.3326, 0.8743]], "relaxed_in": "r²SCAN+rVV10", "starting_structure": "a calculated one from the Open Quantum Materials Database"}, "ground_state": {"method": "r²SCAN+rVV10", "program": "dft", "energy_above_hull_meV_per_atom": 18, "band_gap_eV": 0.75, "band_gap_with_spin_orbit_eV": 0.5, "magnetic_order": "none"}, "notes_on_the_results": {"notes": ["G₀W₀ starts from r²SCAN without rVV10, whose gap on this structure is 0.78 eV.", "On 27 k-points, with the screening and the empty bands cut off at 100 eV, G₀W₀'s gap is an unconverged 1.19 eV. Extrapolating the mesh, from 6 and 27 points, changes that by +0.05 eV. Extrapolating the basis, by runs with harder PAW files and cutoffs of up to 260 eV on a coarser mesh, and by a remainder that is fitted to higher cutoffs in small cells, changes it by +0.04 eV. The numerical error is about ±0.07 eV, mostly from the basis."]}, "run_times": {"this_property": ["G₀W₀@r²SCAN quasiparticle energies with their ground state, 4 runs (12 atoms): from 16 s (1 k-point, 1,032 bands, 100 eV screening cutoff) to 1.8 min (6 k-points, 1,032 bands, 100 eV screening cutoff) on 4 vCPUs (Intel Xeon), summing to 3.8 min.", "G₀W₀@r²SCAN quasiparticle energies with their ground state, 2 runs (12 atoms): 91 s (1 k-point, 4,014 bands, 260 eV screening cutoff) and 2.1 min (3×3×3 k-mesh, 1,032 bands, 100 eV screening cutoff) on 16 vCPUs (Intel Xeon).", "r²SCAN+rVV10 single point with band energies (12 atoms, 60 k-points, bands at 8 k-points): 47 s on 4 vCPUs (Intel Xeon).", "r²SCAN single point, 2 runs (12 atoms): 13 s (3×3×3 k-mesh) and 30 s (90 k-points) on 4 vCPUs (AMD EPYC).", "r²SCAN single point with band energies (12 atoms, 60 k-points, bands at 70 k-points): 19 s on 16 vCPUs (AMD EPYC).", "r²SCAN single point with band energies (12 atoms, 60 k-points, bands at 4 k-points): 24 s on 4 vCPUs (AMD EPYC).", "r²SCAN+SOC single point with band energies (12 atoms, 36 k-points, with a search for the band edges over many further k-points): 79 s on 16 vCPUs (Intel Xeon).", "Together these used 1.8 vCPU-hours."]}}